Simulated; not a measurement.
{"formula": "Ba3Au4Zn2In2", "space_group": "P-3m1", "property": "optical response and colour of a metal", "method": {"name": "r²SCAN", "program": "dft", "known_error": "In our tests on 21 metals, its reflectance near 633 nm missed the measured one by 4 percentage points in the median, but by 19 to 28 in copper, TiN and AuAl₂, and in an earlier test by 38 in VN."}, "notes": ["The spectrum is that of independent particles, without local fields or spin–orbit coupling. The free electrons' damping isn't calculated, but taken as 0.1 eV. The transitions between bands are smeared by 0.1 eV, and their lifetimes, which would smooth peaks and dips, are left out.", "A reflectance is a flat surface's at normal incidence, and the colour is that of its mirror reflection in daylight. They and ε are means over polarisations. The film is free-standing and has that mean ε, and the sunlight is AM1.5G. The sphere is far smaller than the wavelength, and a value for a range is a mean over photon energy.", "r²SCAN puts the filled d bands of Au too high, so any transitions from them begin too low, in a true metal by some tenths of an eV.", "The lowest plasmon is taken as the first energy at which ε₁ rises through zero with an ε₂ under 2, or under 5 if that zero is sharp. The strongest peak of energy loss can lie far higher."], "structure": {"cell": {"a": 4.687, "c": 16.503}, "sites": [["Ba", "1a", 0, 0, 0], ["Ba", "2c", 0, 0, 0.2719], ["Au", "2d", "1/3", "2/3", 0.1323], ["Au", "2d", "1/3", "2/3", 0.6037], ["Zn", "2d", "1/3", "2/3", 0.8649], ["In", "2d", "1/3", "2/3", 0.4349]], "relaxed_in": "r²SCAN", "starting_structure": "a calculated one from the Alexandria database"}, "values": {"unscreened_plasma_energy_of_free_electrons_eV": 3.71, "least_unscreened_plasma_energy_over_polarisations_eV": 2.26, "polarisation_of_plasmon_and_onset": "across c", "lowest_plasmon_eV": 7.56, "interband_onset_eV": null, "reflectance_percent": {"450 nm": 49, "550 nm": 53, "633 nm": 59, "650 nm": 59}, "permittivity_at_633_nm": {"ε1": -6.6, "ε2": 13}, "interband_ε2": {"0.5 eV": 82, "0.75 eV": 33, "1 eV": 25, "1.25 eV": 19, "1.5 eV": 16, "2 eV": 12, "3 eV": 7.5, "5 eV": 5.5}, "plasmonic_quality_−ε1/ε2_at_633_nm": 0.51, "colour_CIELAB": {"L*": 79, "a*": 0, "b*": 4, "C*": 4}, "sunlight_absorbed_by_an_opaque_piece_percent": 39, "daylight_through_a_10_nm_film_percent": 36, "width_of_hyperbolic_range_eV": 0.0, "absorption_of_a_small_sphere_in_water_um2_per_um3": {"400 to 700 nm": 26, "700 to 1350 nm": 7.1}, "mean_interband_ε2_from_800_to_2500_nm": 30}, "ground_state": {"method": "r²SCAN", "program": "dft", "energy_above_hull_meV_per_atom": 88, "magnetic_order": "none"}, "notes_on_the_results": {"notes": ["The free electrons' plasma energy is 3.71 eV (4.3 across c and 2.3 along c). The plasmon is given for light polarised across c, where the crystal conducts best. That polarisation's ε₁ first rises through zero at 4.39 eV, but with an ε₂ of 3.2 that is too damped to count as a plasmon. With such a loss a zero counts only if its width is under a fifth of its energy, and this one's width is 1.11 eV. The lowest zero that is sharp, or has little loss, is the plasmon at 7.56 eV. By axis, the lowest plasmons are: 7.56 eV (a zero at 4.39 eV is too damped) across c and 3.89 eV (a zero at 0.19 eV is too damped) along c.", "Up to 8 eV, the mean ε₂ of the transitions between bands has a local peak of 5.7 at 4.9 eV. For light polarised across c, the ε₂ of the transitions between bands is already over 1 at 0.3 eV, the lowest energy that is looked at, so no onset is given. A clear window, in which it stays under 1 just above the plasmon, is looked for only where the plasmon lies under 5 eV.", "Between 0.5 and 5 eV, a small sphere of it in water absorbs with its most prominent peak at 3.84 eV, where its cross-section for each volume is 89 μm² per μm³ and ε is −2.4 + 3.8i for the polarisation that absorbs most. The sphere's plasmon needs ε₁ near −3.5 and a small ε₂.", "From 4.83 eV to 5.34 eV, ε₁ is negative for one polarisation and positive for another, and that is the widest of several such stretches. But to count as hyperbolic it has to be larger in size than ε₂ in both, and no such range is 0.05 eV wide. Within that stretch it comes nearest at 4.97 eV, where ε is −0.66 + 5.3i across c and 0.83 + 6.3i along c."]}, "run_times": {"this_property": ["r²SCAN single point with independent-particle optics (11 atoms, 225 k-points, 180 bands, k·p interpolation between the k-points): 2.8 min on 4 vCPUs (Intel Xeon)."]}}